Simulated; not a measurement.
{"formula": "SrAgAuZn", "space_group": "R3m", "property": "plasma frequency and Fermi velocity", "method": {"name": "r²SCAN", "program": "The DFT code and BoltzTraP2 26.3.1", "known_error": "In our tests on 28 metals, its plasma frequencies missed the measured ones by 13% in the median and were mostly too high, most of all in the magnets Fe and FeSn, at 1.7 and 2.6 times the measured."}, "notes": ["BoltzTraP2 interpolated the bands from 264 irreducible k-points. The sums over the Fermi surface are at 300 K, without spin–orbit coupling. The plasma frequency is Drude's, unscreened. All electrons are taken to have one mean free path λ, which isn't calculated. Correlations that make electrons heavier are left out."], "structure": {"cell": {"a": 4.544, "c": 15.947}, "sites": [["Sr", "3a", 0, 0, 0], ["Ag", "3a", 0, 0, 0.2012], ["Au", "3a", 0, 0, 0.796], ["Zn", "3a", 0, 0, 0.4926]], "relaxed_in": "r²SCAN", "starting_structure": "a calculated one from the Alexandria database"}, "values": {"plasma_frequency_eV": 5.86, "rms_fermi_velocity_1e5_m_per_s": 8.88, "resistivity_times_mean_free_path_1e-16_ohm_m2": 13.6, "lowest_plasma_frequency_eV": 3.62, "highest_plasma_frequency_eV": 6.71, "resistivity_times_mean_free_path_along_best_axis_1e-16_ohm_m2": 10.9, "resistivity_times_mean_free_path_along_worst_axis_1e-16_ohm_m2": 27.5}, "ground_state": {"method": "r²SCAN", "program": "dft", "energy_above_hull_meV_per_atom": 47, "magnetic_order": "none"}, "notes_on_the_results": {"notes": ["The plasma frequency is 6.71 eV in the ab plane and 3.62 along c, with a root mean square of 5.86. On their own k-mesh, these sums have 0.40 states per eV and atom at the Fermi level.", "The resistivity times λ is 10.9 × 10⁻¹⁶ Ω m² in the ab plane and 27.5 along c, with a harmonic mean of 13.6."]}, "run_times": {"this_property": ["r²SCAN single point with band energies, 3 runs (4 atoms, 675 k-points): from 22 s (bands at 80 k-points) to 72 s (bands at 320 k-points) on 4 vCPUs (Intel Xeon), summing to 2.2 min.", "BoltzTraP2, band interpolation and Boltzmann transport, 2 runs (4 atoms, 3 bands): 10 s (80 irreducible k-points) and 11 s (264 irreducible k-points) on 4 vCPUs (AMD EPYC).", "Together these used 10 vCPU-minutes."]}}